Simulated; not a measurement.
{"formula": "CsHBr2", "space_group": "I4/mcm", "property": "Bader charges", "method": {"name": "r²SCAN+rVV10, with Bader's analysis of the density", "program": "our DFT code", "known_error": "In our tests on over 100 crystals, our DFT code's and VASP's mean charges of an element differed by 0.01 e in the median, and by about 0.3 e at most, in perchlorates, where our DFT code's match a calculation with all the electrons."}, "notes": ["A Bader charge is not an oxidation state: in a salt it's usually smaller, and in an alloy it also counts how the atoms share the space.", "Our own script averages the atoms' charges, and gives any maximum of the density on a bond between two like atoms of a non-metal or metalloid to those atoms.", "The remaining notes are on the crystal's structure and ground state.", "The gap of a halide in r²SCAN+rVV10 is typically 25 to 35% too narrow, by our tests."], "caution": "The crystal's structure or ground state is in some doubt; see the notes after the results.", "structure": {"cell": {"a": 7.672, "c": 9.067}, "sites": [["Cs", "4a", 0, 0, 0.25], ["H", "4d", 0, 0.5, 0], ["Br", "8h", 0.1569, 0.6569, 0]], "relaxed_in": "r²SCAN+rVV10", "starting_structure": "a calculated one, made by putting other elements into a structure from the Materials Project or the Crystallography Open Database and relaxing it with the learned potential PET-OMat"}, "values": {"mean_charges_e": {"Cs": 0.85, "H": 0.29, "Br": -0.57}, "mean_basin_volumes_Å3": {"Cs": 39.2, "H": 4.0, "Br": 42.6}}, "ground_state": {"method": "r²SCAN+rVV10", "program": "our DFT code", "energy_above_hull_meV_per_atom": 5, "magnetic_order": "none"}, "notes_on_the_results": {"notes": ["The basins leave out 4% of the cell, where the density is under 0.001 electrons per bohr³.", "The remaining notes are on the crystal's structure and ground state.", "The crystal lies 5 meV per atom above another structure of this formula, one from our own calculations in space group Pnma."]}, "run_times": {"this_property": ["Our DFT code, r²SCAN+rVV10 single point with Bader charges (8 atoms, 144 k-points): 24 s on 4 vCPUs (Intel Xeon)."]}}